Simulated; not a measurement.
{"formula": "BaAg2SnS4", "space_group": "I222", "property": "quasiparticle band gap", "method": {"name": "G₀W₀ from r²SCAN with the DFT code's correction for the incomplete basis, without phonons or spin–orbit coupling, but for the values that name the coupling", "program": "The DFT code, with the basis correction from", "known_error": "In our tests on 29 compounds of Ag, G₀W₀ from r²SCAN with the basis correction and the self-energy's diagonal alone missed 16 measured band gaps by 0.2 eV on average (by 7% in the median) and by 0.4 at worst, and was too wide in 4 and too narrow in 12. It lay from 0.27 eV below to 0.70 eV above the 13 measured optical gaps, which excitons can lower, and differed from them by 9% in the median. Spin–orbit coupling was included in those tests."}, "notes": ["For the gap with spin–orbit coupling, each band edge is moved as the coupling moves it in r²SCAN.", "Excitons absorb light below this gap: by some tens of meV in a covalent semiconductor, by up to several tenths of an eV in an oxide, and by 1 to 4 eV where molecular ions or separate groups, such as NO₂⁻ or VO₄³⁻, hold them.", "Coordinates of k are in the reciprocal axes of the conventional cell."], "structure": {"cell": {"a": 6.862, "b": 7.232, "c": 8.188}, "sites": [["Ag", "4i", 0, 0, 0.3134], ["Ba", "2b", 0.5, 0, 0], ["Sn", "2d", 0, 0.5, 0], ["S", "8k", 0.2031, 0.3088, 0.1701]], "relaxed_in": "r²SCAN", "starting_structure": "a measured one from the Crystallography Open Database"}, "values": {"band_gap_eV": 1.74, "gap_type": "indirect", "valence_top_at": "zone-boundary point k = (0, 0, 1)", "conduction_bottom_at": "Γ", "least_direct_gap_eV": 2.43, "least_direct_gap_at": "zone-boundary point k = (0, 0, 1)", "numerical_error_eV": 0.25, "quasiparticle_weight_at_valence_top": 0.77, "quasiparticle_weight_at_conduction_bottom": 0.8, "gap_between_the_same_states_in_r²SCAN_eV": 0.82, "gap_between_the_same_states_with_bare_exchange_eV": 7.1, "band_gap_with_spin_orbit_eV": 1.73, "least_direct_gap_with_spin_orbit_eV": 2.43}, "measured": ["Measured: band gap 1.77 eV (powder, UV-Vis-NIR diffuse reflectance).", "Measured: band gap 1.88 eV (orthorhombic, single crystal)."], "ground_state": {"method": "r²SCAN", "program": "dft", "energy_above_hull_meV_per_atom": 0, "band_gap_eV": 0.82, "band_gap_with_spin_orbit_eV": 0.81, "magnetic_order": "none"}, "notes_on_the_results": {"notes": ["On 64 k-points, with the screening and the empty bands cut off at 100 eV, G₀W₀'s gap is an unconverged 1.40 eV between the final edge states. Extrapolating the mesh, from 32 and 64 points, changes that by −0.01 eV. The DFT code's own correction for the incomplete basis, taken from two further runs on that finer mesh, one without it and one with it and with the program's own choice of bands and screening cutoff, changes it by +0.34 eV. The numerical error is about ±0.25 eV, mostly from the basis. The basis's share of that error isn't measured for this crystal, but is taken as 40% of the correction, and at least 0.25 eV.", "The compact d levels of Ag converge very slowly with the basis in GW, so where they form a band edge, the gap rests on the DFT code's correction for that basis, and may be off by a few tenths of an eV.", "Spin–orbit coupling changes r²SCAN's gap by under 0.02 eV.", "As is usual, this G₀W₀ takes only the self-energy's diagonal, and linearises the quasiparticle equation. The weights Z are from the runs without the basis correction.", "The DFT code gives the quasiparticle levels and their correction for the basis, and our own scripts extrapolate them in k-points and interpolate them onto a denser mesh of k-points."]}, "run_times": {"this_property": ["G₀W₀@r²SCAN quasiparticle energies with their ground state (8 atoms, 32 k-points, 504 bands, 100 eV screening cutoff): 29 s on 4 vCPUs (AMD EPYC).", "G₀W₀@r²SCAN quasiparticle energies with their ground state (8 atoms, 4×4×4 k-mesh, 504 bands, 100 eV screening cutoff): 17 s on 16 vCPUs (AMD EPYC).", "r²SCAN single point with band energies (8 atoms, 5×5×5 k-mesh, bands at 11 k-points): 8 s on 4 vCPUs (AMD EPYC).", "G₀W₀@r²SCAN quasiparticle energies without the basis correction, with their ground state (8 atoms, 4×4×4 k-mesh, 504 bands, 100 eV screening cutoff): 2.5 min on 4 vCPUs (Intel Xeon).", "G₀W₀@r²SCAN quasiparticle energies with the basis correction, with their ground state (8 atoms, 4×4×4 k-mesh, 298 bands, 100 eV screening cutoff): 2.5 min on 4 vCPUs (Intel Xeon).", "r²SCAN+SOC single point with band energies (8 atoms, 72 k-points, with a search for the band edges over many further k-points): 13 s on 16 vCPUs (AMD EPYC).", "Together these used 30 vCPU-minutes."]}}